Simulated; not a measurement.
{"formula": "SrIn2Ge", "space_group": "P2_1/m", "property": "Bader charges", "method": {"name": "r²SCAN, with Bader's analysis of the density", "program": "our DFT code", "known_error": "In our tests on over 100 crystals, our DFT code's and VASP's mean charges of an element differed by 0.01 e in the median, and by about 0.3 e at most, in perchlorates, where our DFT code's match a calculation with all the electrons."}, "notes": ["Sites are numbered by element in the order of the structure's list, and are given only where an element's atoms differ by 0.05 e or more.", "A Bader charge is not an oxidation state: in a salt it's usually smaller, and in an alloy it also counts how the atoms share the space.", "Our own script averages the atoms' charges, and gives any maximum of the density on a bond between two like atoms of a non-metal or metalloid to those atoms.", "Electrons between the atoms, as in an electride, count as an atom's unless the density has a maximum there."], "values": {"mean_charges_e": {"Sr": 1.39, "In": -0.26, "Ge": -0.86}, "charges_of_unlike_sites_e": {"In1": -0.6, "In2": 0.07}, "mean_basin_volumes_Å3": {"Sr": 21.9, "In": 31.0, "Ge": 29.1}}, "structure": {"cell": {"a": 4.888, "b": 4.824, "c": 9.774, "beta": 101.31}, "sites": [["Sr", "2e", 0.0786, 0.25, 0.2085], ["In", "2e", 0.5452, 0.25, 0.9319], ["In", "2e", 0.7365, 0.25, 0.502], ["Ge", "2e", 0.3055, 0.25, 0.6566]], "relaxed_in": "r²SCAN", "starting_structure": "a calculated one from the Alexandria database"}, "ground_state": {"method": "r²SCAN", "program": "our DFT code", "energy_above_hull_meV_per_atom": 107, "magnetic_order": "none"}, "run_times": {"this_property": ["Our DFT code, r²SCAN single point with Bader charges (8 atoms, 384 k-points): 15 s on 16 vCPUs (AMD EPYC)."]}}